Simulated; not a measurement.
{"formula": "Li2TlBiCl6", "space_group": "R-3", "property": "spin–orbit splittings at the band edges", "method": {"name": "r²SCAN with spin–orbit coupling", "program": "dft", "known_error": "In our tests on 11 semiconductors with no atom heavier than tellurium, r²SCAN's split-off energies were typically 5% under the measured ones (in Carrier and Wei, arXiv:cond-mat/0403409), while its gaps are usually too narrow, and its spin splittings have had only one test against measurement (Sakano et al., arXiv:1205.3005)."}, "notes": ["The bands, and so the gap, were made self-consistent with spin–orbit coupling, with no atom moved.", "The crystal has an inversion, which with time reversal keeps every level twofold, so no band's spins are split.", "The remaining notes are on the crystal's structure and ground state.", "Without spin–orbit coupling, the gap in r²SCAN+rVV10 of a compound of Pb, Bi or Po can be far wider than the real one, as it is in PbTe and Bi₂Te₃.", "With spin–orbit coupling a gap in r²SCAN+rVV10 is usually too narrow, so it needn't be nearer the real one than the gap without."], "values": {"r²SCAN_gap_without_the_coupling_eV": 3.68, "r²SCAN_gap_with_the_coupling_eV": 2.64, "valence_top_at": "Γ", "conduction_bottom_at": "Γ", "valence_spin_splitting_meV": 0, "valence_spin_splitting_coefficient_α_eV_Å": 0, "conduction_spin_splitting_meV": 0, "conduction_spin_splitting_coefficient_α_eV_Å": 0}, "structure": {"cell": {"a": 6.575, "c": 22.729}, "sites": [["Li", "6c", 0, 0, 0.1708], ["Tl", "3a", 0, 0, 0], ["Bi", "3b", 0, 0, 0.5], ["Cl", "18f", -0.002, 0.3471, 0.564]], "relaxed_in": "r²SCAN+rVV10", "starting_structure": "a calculated one from the Alexandria database"}, "ground_state": {"method": "r²SCAN+rVV10", "program": "dft", "energy_above_hull_meV_per_atom": 42, "magnetic_order": "none"}, "notes_on_the_results": {"notes": ["Without the coupling, neither edge is a threefold level that lies clear of the other bands, so no split-off energy is given."]}, "run_times": {"this_property": ["r²SCAN single point, 2 runs (10 atoms): 7 s (36 k-points) and 16 s (196 k-points) on 4 vCPUs (Intel Xeon).", "r²SCAN single point with band energies, 2 runs (10 atoms, 36 k-points): 3 s (bands at 3 k-points) and 6 s (bands at 50 k-points) on 4 vCPUs (AMD EPYC).", "r²SCAN+SOC single point with band energies (10 atoms, 36 k-points, with a search for the band edges over many further k-points): 7 s on 16 vCPUs (Intel Xeon).", "Together these used 4.0 vCPU-minutes."]}}